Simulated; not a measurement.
{"formula": "InAlP2", "space_group": "P-4m2", "property": "a dopant's or impurity's charge states, levels and formation energy", "of": {"defect": "Zr on Al's site"}, "series": ["Guests on Al's site in InAlP2 (P-4m2)", "Zr on Al's site in different crystals"], "results": {"r²SCAN": {"method": {"name": "r²SCAN supercell at one k-point, searched from several starting structures in PBEsol, corrected for its size, and set against HSE06's band edges, with the energies of the states that are stable or nearly so from a larger supercell of 96 atoms", "program": "VASP 6.6.1 for the supercells and the alignment of the band edges, and our DFT code for the host's permittivities, gap in HSE06 and competing phases, with our own scripts for the search, the relaxations and the size correction", "known_error": "As it's run here, against 33 measured levels of 4d and 5d metals on a site (21 in Si or Ge), this method was 0.18 eV off on average, or 14% of the gap (35% at worst), and mostly too high, where guessing mid-gap is 26% off. Any that it didn't find in the gap (5) count as at its edge. That passed our mark. As it's run here, 16 levels of single donors were 0.12 eV from measured ones on average, or 39% of their mean depth. It gave no value for 4 more, which may be the harder ones. The tests of the method as it's run here weren't blind: the calculation, and our rules for which values count, were refined after results on those cases had been seen, though nothing was fitted to them. With earlier builds and no larger supercell, a blind test missed our pass mark on 20 donors, whose depths were 0.15 eV from measured ones on average (75% of the mean depth). Formation energies were checked only for 8 interstitial 3d metals in Si, and were 0.43 eV (16%) from measured ones on average, and mostly too low.", "formation_energies": "They are VASP's, all shifted by under 0.01 eV, which is our DFT code's difference from it on single points at a charge of +1, each with its own elements. That is because VASP's PAW files here are lighter."}, "values": {"host_band_gap_in_HSE06_eV": 2.27, "stable_charges": [1, 0, -1], "transition_levels": [{"charges": "+1/0", "rests_on": "the carrier's orbital in the distorted cell without it, which avoids self-interaction", "above_valence_band_eV": 1.45, "below_conduction_band_eV": 0.82, "kind": "electron localised at the defect"}, {"charges": "0/-1", "above_valence_band_eV": null, "below_conduction_band_eV": null}], "formation_energy_with_fermi_level_at_valence_band_top_eV": {"+1": 0.94, "0": 2.38, "-1": 4.58}, "formation_energy_with_fermi_level_in_mid_gap_eV": 2.07, "growth_for_these_energies": {"favours_the_defect": "most", "chemical_potentials_from_elements_at_0_K_eV": {"Zr": -2.99, "Al": -1.35}, "in_equilibrium_with": ["the phases into which the crystal would decompose, in its place", "solid AlP from the Materials Project", "solid ZrP from the Materials Project"]}, "unpaired_electrons": {"+1": 0, "0": 1, "-1": 2}, "capture_of_a_carrier": {"charge_before": 0, "captures": "hole", "zero_phonon_line_eV": 1.45, "relaxation_energy_eV": 0.13, "mean_phonon_energy_meV": null, "huang_rhys_factor": null, "classical_barrier_to_nonradiative_capture_eV": null, "emission_peak_if_radiative_eV": 1.32, "emission_width_at_300_K_eV": 0.19}}, "bader_charges": {"method": "Bader's partition of r²SCAN's density in our DFT code, on VASP's structures and spins, in units of e. They are usually much smaller than formal charges.", "by_the_cell's_charge": {"+1": {"guest": 1.9, "atom_that_it_replaces": 2.2, "nearest_neighbours": [{"element": "P", "count": 4, "mean_charge": -1.42, "in_the_perfect_crystal": -1.59}]}, "−1": {"guest": 1.46, "atom_that_it_replaces": 2.2, "nearest_neighbours": [{"element": "P", "count": 4, "mean_charge": -1.48, "in_the_perfect_crystal": -1.59}]}}}, "second_code": {"method": "Our DFT code repeated the stable states in r²SCAN as single points on VASP's structures and spins, with its own PAW files and its own energies of the elements. It then searched each for a lower electronic state, with the spin free and the atoms held. The structures, the band edges, any change in a larger supercell and any hydrogen-like estimate are taken from the first calculation, so those aren't checked. For a localised carrier only the closed shell at its structure was repeated, since its energy is taken from that.", "levels_above_valence_band": {"(+1/0)": {"VASP_eV": 1.45, "dft_eV": 1.46, "difference_as_percent_of_the_gap": 0.4}}, "formation_energy_from_the_elements_in_mid_gap": {"VASP_eV": 0.44, "dft_eV": 0.44, "difference_as_percent": 0.5}, "search_by_charge": {"+1": "It found no state more than 0.05 eV lower.", "−1": "It found no state more than 0.05 eV lower."}}}, "HSE06": {"method": {"name": "HSE06 supercell at one k-point, with the atoms relaxed from where r²SCAN left them after a search in PBEsol, and corrected for its size, with r²SCAN's changes of energy in a larger supercell of 96 atoms", "program": "Our DFT code, after the semilocal runs in VASP 6.6.1, with our own scripts for the search, the relaxations and the size correction", "known_error": "As it's run here, against 33 measured levels of 4d and 5d metals on a site (21 in Si or Ge), this method was 0.12 eV off on average, or 10% of the gap (32% at worst), and mostly too high, where guessing mid-gap is 26% off. Any that it didn't find in the gap (6) count as at its edge. That passed our mark. As it's run here, 19 levels of single donors were 0.10 eV from measured ones on average, or 32% of their mean depth. It gave no value for 1 more, which may be the harder ones. The tests of the method as it's run here weren't blind: the calculation, and our rules for which values count, were refined after results on those cases had been seen, though nothing was fitted to them. With an earlier build of VASP, no larger supercell and the atoms held, a blind test missed our pass mark on 20 donors, whose depths were 0.13 eV from measured ones on average (59% of the mean depth)."}, "values": {"host_band_gap_eV": 2.27, "stable_charges": [1, 0, -1], "transition_levels": [{"charges": "+1/0", "above_valence_band_eV": 1.47, "below_conduction_band_eV": 0.8}, {"charges": "0/-1", "above_valence_band_eV": 2.13, "below_conduction_band_eV": 0.14}], "capture_of_a_carrier": {"charge_before": 0, "captures": "hole", "zero_phonon_line_eV": 1.47, "relaxation_energy_eV": 0.14, "mean_phonon_energy_meV": 38, "huang_rhys_factor": 3.8, "classical_barrier_to_nonradiative_capture_eV": 3.03, "emission_peak_if_radiative_eV": 1.32, "emission_width_at_300_K_eV": 0.22}}}, "DD-RSH-CAM": {"method": {"name": "DD-RSH-CAM supercell at one k-point, with the atoms relaxed from where r²SCAN left them after a search in PBEsol, and corrected for its size, with r²SCAN's changes of energy in a larger supercell of 96 atoms", "program": "Our DFT code, after the semilocal runs in VASP 6.6.1, with our own scripts for the search, the relaxations and the size correction", "known_error": "As it's run here, against 31 measured levels of 4d and 5d metals on a site (21 in Si or Ge), this method was 0.17 eV off on average, or 13% of the gap (32% at worst), and mostly too high, where guessing mid-gap is 25% off. Any that it didn't find in the gap (6) count as at its edge. That passed our mark. It gave no value for 2 more. As it's run here, 20 levels of single donors were 0.15 eV from measured ones on average, or 50% of their mean depth, and mostly too deep. The tests of the method as it's run here weren't blind: the calculation, and our rules for which values count, were refined after results on those cases had been seen, though nothing was fitted to them. With an earlier build of VASP, no larger supercell and the atoms held, a blind test missed our pass mark on 17 donors, whose depths were 0.19 eV from measured ones on average (79% of the mean depth)."}, "values": {"host_band_gap_eV": 2.38, "stable_charges": [1, 0, -1], "transition_levels": [{"charges": "+1/0", "above_valence_band_eV": 1.54, "below_conduction_band_eV": 0.83}, {"charges": "0/-1", "above_valence_band_eV": 2.2, "below_conduction_band_eV": 0.17}], "capture_of_a_carrier": {"charge_before": 0, "captures": "hole", "zero_phonon_line_eV": 1.54, "relaxation_energy_eV": 0.14, "mean_phonon_energy_meV": 38, "huang_rhys_factor": 3.8, "classical_barrier_to_nonradiative_capture_eV": 3.39, "emission_peak_if_radiative_eV": 1.4, "emission_width_at_300_K_eV": 0.22}}}}, "agreement": "The functionals r²SCAN, HSE06 and DD-RSH-CAM agree that this defect can turn positive (a donor level) or negative (an acceptor level), and that it is stable at a charge of +1, 0 and −1. A level counts here however deep it is, and needn't dope the crystal. Of the levels that can be compared, (0/−1) differs most: HSE06 and DD-RSH-CAM put it 94% and 92% of the way up their gaps, and differ by 2% of the gap. Levels that aren't settled in r²SCAN are left out of this comparison, and may differ more. These results aren't independent: the hybrids start from r²SCAN's structures and spins, or from each other's, and try no other charge, and r²SCAN takes HSE06's band edges.", "formation_energy_from_the_elements_in_mid_gap": {"about": "The guest comes from its element at 0 K, and any atom that it replaces returns to its own, so no compound limits their chemical potentials. The Fermi level is in the middle of HSE06's gap, and each method has its own lowest charge there. The elements have r²SCAN's structures and magnetic orders in each method, but for weak moments and moves worth under 0.05 eV, and any change that r²SCAN found in a larger supercell is added in each. Unless it's noted otherwise, the r²SCAN and rev-vdW-DF2 values are VASP's, shifted by our DFT code's difference from it on single points in r²SCAN. The HSE06 value comes from the same code and supercells as its levels, with no dispersion forces. The rev-vdW-DF2 value comes from single points in VASP on r²SCAN's structures and spins, at each charge within 0.5 eV of the lowest in r²SCAN. HSE06's and rev-vdW-DF2's formation energies haven't been checked against measurements. HSE06's value rests on elemental Zr, and a hybrid is poorly suited to a metal with partly filled d bands.", "r²SCAN": {"program": "VASP, shifted towards our DFT code", "charge": 1, "energy_eV": 0.44}, "HSE06": {"program": "our DFT code", "charge": 1, "energy_eV": 0.55, "by_charge_with_fermi_level_at_valence_band_top_eV": {"+1": -0.58, "0": 0.89, "−1": 3.02}}, "rev-vdW-DF2": {"program": "VASP, shifted towards our DFT code", "charge": 1, "energy_eV": 0.75}, "agreement": {"on_the_sign": "they agree", "spread_eV": 0.31, "spread_as_percent_of_the_mean_size": 53}}, "explaining_quantities": {"about": "These are for the first supercell, and the charges that came out stable, except those whose energy is only an estimate. Each functional relaxes from the last one's structure, and stops once it's predicted to gain under 8 meV more (16 in r²SCAN, after its first step), so distances may be a few hundredths of an Å off its own minimum, or still the last one's. One k-point can split bonds that should be equal, by as much as 6% for a soft centre in a narrow gap, and so a splitting of that size doesn't show a real distortion. A guest's move off its site may be false too. Orbitals are Kohn–Sham ones at the supercell's one k-point, which misses the band edges, and count from that functional's own valence-band top with no correction for the cell's charge, so they aren't transition levels. The nearest atoms needn't all be bonded.", "host_band_edges_on_r²SCAN's_structure_with_the_mean_potentials_aligned": {"r²SCAN": {"valence_band_top_eV": 0.0, "conduction_band_bottom_eV": 1.92}, "HSE06": {"valence_band_top_eV": -0.27, "conduction_band_bottom_eV": 2.0}}, "host_static_permittivity_in_r²SCAN_principal_values": [10.9, 10.9, 11.0], "r²SCAN": {"moments_and_shares": "within VASP's atomic spheres", "nearest_atoms_of_the_replaced_atom_Å": {"P": [2.39, 2.39, 2.39, 2.39]}, "by_charge": {"+1": {"no_atom_moved_in_this_functional": true, "nearest_atoms_Å": {"P": [2.51, 2.52, 2.52, 2.52]}, "guest_off_its_site_Å": 0.02, "largest_move_of_a_host_atom_Å": 0.15, "the_cell's_moment_μB": 0, "highest_filled_orbital": {"eV": -0.45, "percent_on_the_guest": 1}, "lowest_empty_orbital": {"eV": 1.48, "percent_on_the_guest": 78}}, "0": {"nearest_atoms_Å": {"P": [2.54, 2.54, 2.54, 2.54]}, "guest_off_its_site_Å": 0.01, "largest_move_of_a_host_atom_Å": 0.16, "percent_of_the_trapped_carrier_on_the_guest": 80}, "-1": {"nearest_atoms_Å": {"P": [2.56, 2.56, 2.57, 2.57]}, "guest_off_its_site_Å": 0.02, "largest_move_of_a_host_atom_Å": 0.19, "the_cell's_moment_μB": 2, "moment_on_the_guest_μB": 0.93, "highest_filled_orbital": {"eV": 1.85, "percent_on_the_guest": 69}, "lowest_empty_orbital": {"eV": 2.21, "percent_on_the_guest": 7}}}}, "HSE06": {"moments_and_shares": "Hirshfeld's and Voronoi's, in our DFT code", "nearest_atoms_of_the_replaced_atom_Å": {"P": [2.39, 2.39, 2.39, 2.39]}, "by_charge": {"+1": {"nearest_atoms_Å": {"P": [2.53, 2.53, 2.53, 2.53]}, "guest_off_its_site_Å": 0.01, "largest_move_of_a_host_atom_Å": 0.15, "the_cell's_moment_μB": 0, "highest_filled_orbital": {"eV": -0.48, "percent_on_the_guest": 1}, "lowest_empty_orbital": {"eV": 1.95, "percent_on_the_guest": 52}}, "0": {"nearest_atoms_Å": {"P": [2.54, 2.55, 2.55, 2.55]}, "guest_off_its_site_Å": 0.01, "largest_move_of_a_host_atom_Å": 0.16, "the_cell's_moment_μB": 1, "moment_on_the_guest_μB": 0.68, "highest_filled_orbital": {"eV": 1.25, "percent_on_the_guest": 57}, "lowest_empty_orbital": {"eV": 2.41, "percent_on_the_guest": 44}}, "-1": {"nearest_atoms_Å": {"P": [2.55, 2.55, 2.56, 2.56]}, "guest_off_its_site_Å": 0.02, "largest_move_of_a_host_atom_Å": 0.18, "the_cell's_moment_μB": 2, "moment_on_the_guest_μB": 1.17, "highest_filled_orbital": {"eV": 1.9, "percent_on_the_guest": 49}, "lowest_empty_orbital": {"eV": 2.6, "percent_on_the_guest": 4}}}}, "DD-RSH-CAM": {"moments_and_shares": "Hirshfeld's and Voronoi's, in our DFT code", "nearest_atoms_of_the_replaced_atom_Å": {"P": [2.39, 2.39, 2.39, 2.39]}, "by_charge": {"+1": {"no_atom_moved_in_this_functional": true, "nearest_atoms_Å": {"P": [2.51, 2.51, 2.52, 2.52]}, "guest_off_its_site_Å": 0.02, "largest_move_of_a_host_atom_Å": 0.15, "the_cell's_moment_μB": 0, "highest_filled_orbital": {"eV": -0.48, "percent_on_the_guest": 1}, "lowest_empty_orbital": {"eV": 2.11, "percent_on_the_guest": 50}}, "0": {"nearest_atoms_Å": {"P": [2.54, 2.54, 2.54, 2.54]}, "guest_off_its_site_Å": 0.01, "largest_move_of_a_host_atom_Å": 0.16, "the_cell's_moment_μB": 1, "moment_on_the_guest_μB": 0.67, "highest_filled_orbital": {"eV": 1.21, "percent_on_the_guest": 57}, "lowest_empty_orbital": {"eV": 2.57, "percent_on_the_guest": 43}}, "-1": {"nearest_atoms_Å": {"P": [2.54, 2.55, 2.55, 2.56]}, "guest_off_its_site_Å": 0.02, "largest_move_of_a_host_atom_Å": 0.17, "the_cell's_moment_μB": 2, "moment_on_the_guest_μB": 1.16, "highest_filled_orbital": {"eV": 1.87, "percent_on_the_guest": 49}, "lowest_empty_orbital": {"eV": 2.72, "percent_on_the_guest": 3}}}}}, "structure": {"host": {"relaxed_in": "r²SCAN", "relaxed_by": "our DFT code", "cell": {"a": 4.016, "c": 5.694}, "sites": [["In", "1a", 0, 0, 0], ["Al", "1c", 0.5, 0.5, 0.5], ["P", "2g", 0, 0.5, 0.2724]], "starting_structure": "a calculated one, made by putting other elements into a structure from the Materials Project or the Crystallography Open Database and relaxing it with the learned potential PET-OMat"}, "defect_in_r²SCAN": {"supercell_vectors_Å": [[-4.016, -8.033, -5.694], [4.016, -8.033, 5.694], [-8.033, 4.016, 5.694]], "the_16_nearest_atoms_from_the_guest_by_charge_Å": {"+1": [["P", -2.12, 0.01, -1.36], ["P", 2.12, 0.02, -1.36], ["P", -0.01, 2.13, 1.34], ["P", 0.0, -2.13, 1.35], ["In", 2.06, -2.01, 2.86], ["In", -2.05, -2.01, 2.87], ["In", 2.05, 2.03, 2.87], ["In", 2.01, -2.03, -2.89], ["Al", 0.01, -4.07, -0.03], ["In", -2.05, 2.03, 2.88], ["In", -2.02, -2.04, -2.9], ["Al", 4.08, 0.02, 0.01], ["Al", -0.01, 4.08, -0.03], ["In", -2.01, 2.05, -2.9], ["Al", -4.09, 0.01, -0.01], ["In", 2.02, 2.07, -2.89]], "0": [["P", -0.01, 2.14, 1.36], ["P", -2.16, 0.0, -1.34], ["P", 2.16, 0.02, -1.34], ["P", -0.01, -2.14, 1.38], ["In", 2.02, -2.01, -2.85], ["In", -2.03, 2.02, -2.87], ["In", -2.04, -2.02, -2.86], ["In", 2.03, 2.04, -2.86], ["In", 2.03, -2.03, 2.87], ["In", 2.01, 2.04, 2.88], ["Al", 0.01, -4.06, 0.02], ["In", -2.03, 2.03, 2.88], ["In", -2.03, -2.02, 2.89], ["Al", -0.03, 4.07, 0.01], ["Al", 4.09, 0.02, 0.02], ["Al", -4.1, 0.0, 0.0]], "-1": [["P", -0.01, -2.15, 1.39], ["P", -0.01, 2.16, 1.37], ["P", 2.16, 0.02, -1.38], ["P", -2.17, 0.01, -1.39], ["In", 2.01, -2.03, 2.86], ["Al", 0.01, -4.04, 0.01], ["In", 2.04, -1.99, -2.88], ["In", -2.03, -2.02, 2.87], ["In", 2.0, 2.07, 2.86], ["Al", -0.03, 4.06, 0.0], ["In", -2.06, -2.0, -2.88], ["In", -2.02, 2.06, 2.86], ["Al", 4.07, 0.04, -0.01], ["In", 2.04, 2.04, -2.88], ["In", -2.05, 2.02, -2.88], ["Al", -4.09, 0.0, -0.04]]}}}, "notes": {"on all the methods": ["Charges from +1 to −1 were calculated, in a supercell of 48 atoms whose images lie 10.6 Å apart. There, at one mean-value k-point, away from Γ, VASP relaxed 23 defect structures with PBEsol, and then, with r²SCAN, the best at each charge that the defect held. A relaxation stops, often at its first step in the second functional, once it is predicted to gain under 4 meV more in the first or 8 meV in the second (16 after its first step), and that gain is counted. One that runs out of steps may have up to 50 meV left. The size correction (after Kumagai and Oba) uses a static permittivity of 10.9 to 11.0 by axis. Of the structures in PBEsol, 12 began from random distortions, at charges of +1, 0 and −1. Where PBEsol left other forms near the best there, the lowest few were relaxed in r²SCAN too. That stage found no clearly lower state that is counted.", "Only the nearest neighbours are listed, so longer bonds may be left out.", "Every value leaves out spin–orbit coupling, which in r²SCAN narrows the host's gap by 0.05 eV (3%).", "The host was relaxed with its symmetry kept. On a coarser k-mesh that both codes took, VASP's gap with the supercell's PAW files differs from our DFT code's in HSE06 by +0.003 eV (+0.1%), and in DD-RSH-CAM by +0.011 eV (+0.5%).", "DD-RSH-CAM's share of exact exchange comes from the electronic permittivity in r²SCAN, and wasn't made self-consistent. Fitted to the screening in the random-phase approximation on r²SCAN's bands, its inverse range is 1.22 Å⁻¹.", "The search can still miss a lower structure. In 91 settled defects of a random sample, twelve further random starting structures at each charge that they held lowered the least energy at some Fermi level by over 0.1 eV in 11, in r²SCAN's first supercell. The median of those falls was 0.4 eV (17% of the gap), and the largest 1.9 eV. Counting unstable charges too, 27 of 424 states fell by over 0.1 eV. This record's values include no such further random structures.", "To scale any error here, 0.1 eV is 4.4% of this crystal's gap in HSE06. The tests and other runs of ours that the methods' notes cite mostly used earlier builds of the programs."], "on r²SCAN": ["Aligned by the mean electrostatic potential, HSE06's valence-band top lies 0.27 eV below r²SCAN's, and its conduction-band bottom 0.08 eV above r²SCAN's, whose gap is 1.92 eV with the supercell's settings. Unless it is said below, a deep level stays put while those edges move, so its depth changes by that edge's shift.", "With r²SCAN, VASP also relaxed the states that are stable or nearly so in a larger supercell, of 96 atoms whose images lie 13.9 Å apart, and corrected them likewise. That changed their energies by +0.06 eV at +1, +0.11 eV at 0, +0.10 eV at 0 with the electron trapped and −0.07 eV at −1. The results include those changes, while the structures and the relaxation that follows a capture are the first cell's. Any other charge takes the change of the nearest one that was repeated without a trapped carrier. Counting from the valence-band top, the first cell alone gave (+1/0) at 1.41 eV.", "At the level (+1/0) the electron is localised on a single Zr (one with 4 P neighbours). Its energy is taken from the orbital that it fills, in the distorted cell with that orbital empty, since r²SCAN would spread it out, and moves with the conduction-band bottom from r²SCAN to HSE06. The level (0/−1) isn't settled, since if the localised electron comes out too deep, it comes out too near the conduction band. The crossing (+1/−1) doesn't depend on that, and lies 1.82 eV above the valence-band top.", "At a charge of +1, it has 4 P at 2.52 Å, where Al had 4 P at 2.39 Å. At a charge of −1, with two unpaired electrons and 73% of the atoms' spin on one Zr, it has 4 P at 2.56 Å, where Al had 4 P at 2.39 Å. At a charge of 0 the defect has the localised electron. 80% of its orbital is on one Zr. The Zr's 4 bonds to P, of 2.52 Å, lengthen by 0.02 Å.", "These energies put the crystal 14 meV per atom above its competing phases of other formulas, which is within the functional's error, so it is taken as level with them, which narrows the chemical potentials' range or fixes them.", "At a charge of 0 the defect can capture a hole from the valence-band top, which frees 1.45 eV. The atoms then move, by 1.1 amu^½ Å in mass-weighted distance, and give 0.13 eV to phonons, so the emission peaks at 1.32 eV. Of that relaxation, 0.06 eV is the correction for the cell's size, mostly for the ions' polarisation beyond it. The motion and its forces are only those within the cell. They relax too little within the cell for the phonons' energy to be told from noise, but by a classical estimate the band is 0.19 eV wide at half its height at 300 K. As it came, that energy is 36 meV, for a Huang–Rhys factor of 3.6, which is only for information. The two states' parabolas cross 3.3 eV up, which is the classical barrier to capture without light. Any error in HSE06's gap passes into these energies. This isn't the light of a transition within Zr's own d or f shells, which wasn't calculated. With so little relaxation the barrier can't be told from noise either. In our tests of an earlier version of this method in GaN, emission peaks were 0.15 to 0.9 eV too low, or 4 to 26% of its gap.", "Where Zr has a partly filled d or f shell, its levels are less sure, since r²SCAN misplaces such a shell.", "These numbers aren't settled, and are only for information. Counted from the valence-band top, the runs put the level (0/−1) at 2.20 eV.", "The chemical potentials rest on energies at 0 K in r²SCAN, by our DFT code, of the elements, the host and any competing phases, each relaxed within its symmetry and searched for lower magnetic states in small cells. Those phases were picked from lists of known and predicted crystals by earlier calculations and learned potentials' estimates, so one may have been missed. Unmeasured cells that seem to be only the host with a little of the guest weren't counted.", "The formation energy depends only on the difference between the two chemical potentials, and other pairs may give the same."], "on HSE06": ["Our DFT code then relaxed the perfect cell and four of the defect's structures in HSE06, on the same lattice. The perfect cell's atoms hardly moved. The valence-band top and the gap of 2.27 eV are HSE06's by our DFT code for the crystal's own cell, whose atoms were relaxed likewise, but on a k-mesh and with its symmetry kept. That hardly changed the gap.", "At each structure's end our DFT code searched for a lower electronic state, with the net spin free. The atoms were held in that search, so it can miss a state that is lower only once they have moved. For the states that count it found none more than 0.03 eV lower.", "With r²SCAN, VASP also relaxed the states that are stable or nearly so in a larger supercell, of 96 atoms whose images lie 13.9 Å apart, and corrected them likewise. That changed their energies by +0.06 eV at +1, +0.10 eV at 0 and −0.07 eV at −1. HSE06 wasn't run in that cell, and its energies at those charges are given the same changes. Any other charge takes the change of the nearest one that was repeated without a trapped carrier. Where its own electron is spread and not trapped, that state takes the change of the one without it.", "As the Fermi level rises through the gap, the defect's charge goes from +1 to 0, then −1. (+1/0) lies 1.47 eV above the valence-band top and 0.80 eV below the conduction-band bottom. (0/−1) lies 2.13 eV above the valence-band top and 0.14 eV below the conduction-band bottom.", "Counting from the valence-band top, the study from r²SCAN's energies, in the same gap, has (+1/0) at 1.45 eV; (0/−1) unsettled at 2.20 eV. That study's energy at a charge of 0 isn't plain r²SCAN's, whose self-interaction tends to spread a carrier. The trapped electron's energy is taken from its orbital, as calculated in the same structure without that carrier.", "At a charge of +1, it has 4 P at 2.53 Å, where Al had 4 P at 2.39 Å. At a charge of 0, with one unpaired electron and 68% of the atoms' spin on one Zr, it has 4 P at 2.55 Å, where Al had 4 P at 2.39 Å. At a charge of −1, with two unpaired electrons and 59% of the atoms' spin on one Zr, it has 4 P at 2.55 Å, where Al had 4 P at 2.39 Å.", "The defect's own relaxation in HSE06 gained 0.00 eV at +1, 0.01 eV at 0 and 0.00 eV at −1. With self-interaction taken out, the study in r²SCAN traps an electron 0.82 eV from the conduction-band bottom, at a charge of 0. Methods can differ by half an eV or more on such a carrier, even on one structure.", "At a charge of 0 the defect can capture a hole from the valence-band top, which frees 1.47 eV. The atoms then move, by 1.3 amu^½ Å in mass-weighted distance, and give 0.14 eV to phonons, so the emission peaks at 1.32 eV. Of that relaxation, 0.06 eV is the correction for the cell's size, mostly for the ions' polarisation beyond it. The motion and its forces are only those within the cell. By the forces that set off that motion, the phonons' mean energy is 38 meV, and so the Huang–Rhys factor is 3.8. That makes the band 0.17 eV wide at half its height in the cold, and 0.22 eV at 300 K. The two states' parabolas cross 3.0 eV up, which is the classical barrier to capture without light. Any error in HSE06's gap passes into these energies. Stiff modes rule the phonons' mean energy, so the Huang–Rhys factor is a lower bound. This isn't the light of a transition within Zr's own d or f shells, which wasn't calculated. This hybrid's light, as it's calculated here, wasn't checked against measurement.", "Where Zr has a partly filled d or f shell, its levels are less sure, since its starting structures and spins come from semilocal functionals, and a hybrid too can misplace such a shell."], "on DD-RSH-CAM": ["Our DFT code then relaxed the perfect cell and four of the defect's structures in DD-RSH-CAM, on the same lattice. The perfect cell's atoms moved by up to 0.01 Å, which gained 0.00 eV, and the defect's structures were given the same moves beforehand. The valence-band top and the gap of 2.38 eV are DD-RSH-CAM's by our DFT code for the crystal's own cell, whose atoms were relaxed likewise, but on a k-mesh and with its symmetry kept. That hardly changed the gap. DD-RSH-CAM's share of exact exchange falls from 100% at short range to 12% at long range, which is the inverse of the crystal's electronic permittivity, and is half way between at 0.4 Å.", "At each structure's end our DFT code searched for a lower electronic state, with the net spin free. The atoms were held in that search, so it can miss a state that is lower only once they have moved. For the states that count it found none more than 0.03 eV lower.", "With r²SCAN, VASP also relaxed the states that are stable or nearly so in a larger supercell, of 96 atoms whose images lie 13.9 Å apart, and corrected them likewise. That changed their energies by +0.06 eV at +1, +0.10 eV at 0 and −0.07 eV at −1. DD-RSH-CAM wasn't run in that cell, and its energies at those charges are given the same changes. Any other charge takes the change of the nearest one that was repeated without a trapped carrier. Where its own electron is spread and not trapped, that state takes the change of the one without it.", "As the Fermi level rises through the gap, the defect's charge goes from +1 to 0, then −1. (+1/0) lies 1.54 eV above the valence-band top and 0.83 eV below the conduction-band bottom. (0/−1) lies 2.20 eV above the valence-band top and 0.17 eV below the conduction-band bottom.", "Counting from the valence-band top, the study from r²SCAN's energies, in HSE06's gap of 2.3 eV, has (+1/0) at 1.45 eV; (0/−1) unsettled at 2.20 eV. That puts (+1/0) 0.82 eV below HSE06's conduction-band bottom. That study's energy at a charge of 0 isn't plain r²SCAN's, whose self-interaction tends to spread a carrier. The trapped electron's energy is taken from its orbital, as calculated in the same structure without that carrier.", "At a charge of +1, it has 4 P at 2.51 Å, where Al had 4 P at 2.39 Å. At a charge of 0, with one unpaired electron and 67% of the atoms' spin on one Zr, it has 4 P at 2.54 Å, where Al had 4 P at 2.39 Å. At a charge of −1, with two unpaired electrons and 58% of the atoms' spin on one Zr, it has 4 P at 2.55 Å, where Al had 4 P at 2.39 Å.", "The defect's own relaxation in DD-RSH-CAM gained 0.00 eV at +1, 0.01 eV at 0 and 0.00 eV at −1. With self-interaction taken out, the study in r²SCAN traps an electron 0.82 eV from the conduction-band bottom, at a charge of 0. Methods can differ by half an eV or more on such a carrier, even on one structure.", "At a charge of 0 the defect can capture a hole from the valence-band top, which frees 1.54 eV. The atoms then move, by 1.3 amu^½ Å in mass-weighted distance, and give 0.14 eV to phonons, so the emission peaks at 1.40 eV. Of that relaxation, 0.06 eV is the correction for the cell's size, mostly for the ions' polarisation beyond it. The motion and its forces are only those within the cell. By the forces that set off that motion, the phonons' mean energy is 38 meV, and so the Huang–Rhys factor is 3.8. That makes the band 0.17 eV wide at half its height in the cold, and 0.22 eV at 300 K. The two states' parabolas cross 3.4 eV up, which is the classical barrier to capture without light. Any error in DD-RSH-CAM's gap passes into these energies. Stiff modes rule the phonons' mean energy, so the Huang–Rhys factor is a lower bound. This isn't the light of a transition within Zr's own d or f shells, which wasn't calculated. This hybrid's light, as it's calculated here, wasn't checked against measurement.", "Where Zr has a partly filled d or f shell, its levels are less sure, since its starting structures and spins come from semilocal functionals, and a hybrid too can misplace such a shell."]}, "run_times": ["HSE06 single point, with a search for lower states, in our DFT code, 2 runs (48 atoms): 66 to 108 s each on 8 vCPUs (AMD EPYC, Intel Xeon).", "HSE06 relaxation, with a search for lower states, in our DFT code, 5 runs (48 atoms): 31 to 647 s each on 8 vCPUs (AMD EPYC, Intel Xeon).", "HSE06 band edges of the host in our DFT code (4 atoms): 3 s on 16 vCPUs (AMD EPYC).", "HSE06 relaxation of the host's own cell in our DFT code (4 atoms): 10 s on 8 vCPUs (Intel Xeon).", "HSE06 band edges of the host in our DFT code (4 atoms): 5 s on 8 vCPUs (AMD EPYC).", "DD-RSH-CAM single point, with a search for lower states, in our DFT code, 2 runs (48 atoms): 51 to 85 s each on 8 vCPUs (AMD EPYC).", "DD-RSH-CAM relaxation, with a search for lower states, in our DFT code, 5 runs (48 atoms): 56 to 947 s each on 8 vCPUs (AMD EPYC, Intel Xeon).", "DD-RSH-CAM band edges of the host in our DFT code (4 atoms): 5 s on 16 vCPUs (AMD EPYC).", "DD-RSH-CAM relaxation of the host's own cell in our DFT code (4 atoms): 28 s on 8 vCPUs (Intel Xeon).", "DD-RSH-CAM band edges of the host in our DFT code (4 atoms): 12 s on 8 vCPUs (Intel Xeon).", "HSE06 single point of a reference in our DFT code, 2 runs (1 to 2 atoms): 11 to 18 s each on 8 vCPUs (AMD EPYC).", "r²SCAN single point, with a search for lower states, in our DFT code, 4 runs (48 atoms): 39 to 122 s each on 8 vCPUs (Intel Xeon).", "r²SCAN single point of a reference in our DFT code, 2 runs (1 to 2 atoms): 7 to 13 s each on 8 vCPUs (Intel Xeon)."]}